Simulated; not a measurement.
{"formula": "VS2", "space_group": "P-3m1", "property": "vacancy", "of": {"defect": "S vacancy", "charge": 0}, "method": {"name": "r²SCAN+rVV10 supercell, relaxed in a fixed cell", "program": "dft", "known_error": "In 25 pure metals the vacancy's energy was 0.3 eV from the measured one on average and up to 1.1 eV off; no alloy or metallic compound was checked, and of magnetic compounds only two oxides, whose O vacancies were 0.3 and 0.9 eV too high."}, "notes": ["It is in a ferromagnetic supercell of 54 atoms that repeats every 9.8 Å.", "In the compound the chemical potential of S is at most its element's, and wherever it is lower, the vacancy costs less by as much.", "The remaining notes are on the crystal's structure and ground state.", "A real form can lie above another if it is made at high pressure or temperature. DFT can also misrank two forms, as r²SCAN puts rutile above anatase, and hcp Co above bcc.", "r²SCAN+rVV10 can give a metal moments that are too large, or that the real one lacks, and can choose the wrong order."], "caution": "The crystal's structure or ground state is in some doubt; see the notes after the results.", "structure": {"cell": {"a": 3.257, "c": 5.747}, "sites": [["V", "1a", 0, 0, 0], ["S", "2d", "1/3", "2/3", 0.2472]], "relaxed_in": "r²SCAN+rVV10", "starting_structure": "a calculated one from the Materials Project"}, "values": {"formation_energy_with_its_atom_put_in_its_element_eV": 0.84, "the_same_with_no_atom_moved_eV": 2.33, "element_as": "orthorhombic S₈ (space group Fddd)", "change_of_net_moment_muB": 2.1}, "ground_state": {"method": "r²SCAN+rVV10", "program": "dft", "energy_above_hull_meV_per_atom": 27, "magnetic_order": "ferromagnetic", "kind_of_order_is_decided_in_this_method": false}, "notes_on_the_results": {"notes": ["Relaxing moves the nearest atoms: 3 V by 0.33 Å outwards on average.", "The vacancy is set against the supercell relaxed without it, which lies 0.19 eV under the undistorted crystal. A learned potential (PET-OMat) gave DFT its first guess, and found no other low minimum by pushing the atoms around this vacancy. DFT also started from the undistorted crystal, and that gave the form that counts. Also relaxed: the same site from its first guess, 0.25 eV higher (its largest move is V's 0.38 Å). That comparison is only on the relaxation's coarser k-points.", "The remaining notes are on the crystal's structure and ground state.", "Another structure of this formula, one from the Materials Project in space group P6_3/mmc, lies 13 meV per atom below the crystal.", "The magnetic order is undecided, since the lowest states are too close to rank with confidence.", "The V ions lie on a symmetry axis and, by a rough count from the net moment, may have their d level partly filled, and no run started from a Jahn–Teller distortion that alternates from ion to ion. So r²SCAN+rVV10 could have missed a gap that needs such a distortion, or an order of the orbitals or charges.", "The ground state's bands, in r²SCAN+rVV10, touch or overlap only slightly, and that functional can close a real gap."]}, "run_times": {"this_property": ["The learned potential PET-OMat, relaxations of a supercell with a vacancy (53 atoms, 1 defect position): 37 s on 16 vCPUs (AMD EPYC).", "r²SCAN+rVV10 relaxation in a fixed cell, 3 runs (18 k-points, spin-polarised): from 71 s (53 atoms, 8 steps) to 92 s (54 atoms, 7 steps) on 16 vCPUs (AMD EPYC), summing to 4.1 min.", "r²SCAN+rVV10 single point, 5 runs (spin-polarised): from 26 s (3 atoms, 2,592 k-points) to 4.0 min (54 atoms, 144 k-points) on 16 vCPUs (AMD EPYC), summing to 7.8 min.", "r²SCAN+rVV10 single point (3 atoms, 324 k-points, spin-polarised): 13 s on 4 vCPUs (AMD EPYC).", "Together these used 3.3 vCPU-hours.", "Its runs, timed or not, include those on the perfect crystal, but not any shared ones behind its element's energy."]}}